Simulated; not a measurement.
{"formula": "Cu2C3S3", "space_group": "P-1", "property": "Seebeck coefficient against doping and temperature", "of": {"carriers": "holes"}, "method": {"name": "Boltzmann equation at a constant relaxation time, on HSE06's bands with spin–orbit coupling, as our own script fitted them to its levels and r²SCAN's", "program": "The DFT code and BoltzTraP2 26.3.1", "known_error": "In our tests on five undoped semimetals at 300 K, it had the wrong sign in two, and missed the measured coefficients by 8 to 79 μV/K, while it gave another, Fe₂VAl, a false gap of about 1 eV. Our only test on a doped crystal whose bands overlap by over 0.1 eV in r²SCAN was Cu₃SbSe₄, which is really a semiconductor, and there it missed measured coefficients by up to 370 μV/K."}, "notes": ["BoltzTraP2 interpolated the bands from 633 k-points that symmetry leaves distinct, and misses further points near the edges by about 11 meV.", "Each mass is that of one parabolic band with as many holes and the same conductivity or Seebeck coefficient. Those are of the holes alone, and count the undoped crystal's own among them.", "The values without an axis are for grains of all orientations side by side. In so low a symmetry the axes are the conductivity's principal ones, which are found anew at each doping and temperature.", "While one sign of carrier conducts, the coefficient depends on how the relaxation time changes with energy, and not on its length. The second set of values has scattering in proportion to the density of states, which in doped crystals missed measurements by more, nearly always falling short, and sometimes had the wrong sign. Among undoped semimetals it had the measured sign in CoSi, NbP, NbAs and TaAs, but on r²SCAN's bands not in Fe₂VAl.", "Doping only moves the Fermi level in the static crystal's bands, which is crude at 10²¹ per cm³. Phonon drag and polarons are left out, and whether the crystal can be so doped or so heated isn't calculated.", "The remaining notes are on the crystal's structure and ground state.", "r²SCAN puts Cu's and Ag's filled d levels too high, so such a compound's gap is typically 0.6 to 1.1 eV too narrow, and can close."], "caution": "Some of these results are doubtful; see the notes after them.", "structure": {"cell": {"a": 3.879, "b": 8.238, "c": 8.32, "alpha": 63.41, "beta": 83.71, "gamma": 83.51}, "sites": [["Cu", "1a", 0, 0, 0], ["Cu", "1f", 0.5, 0, 0.5], ["Cu", "2i", 0.2029, 0.6294, 0.476], ["C", "2i", 0.3063, 0.5927, 0.0901], ["C", "2i", 0.3807, 0.6832, 0.9039], ["C", "2i", 0.4291, 0.4109, 0.1848], ["S", "2i", 0.0438, 0.7063, 0.1982], ["S", "2i", 0.2357, 0.9118, 0.7845], ["S", "2i", 0.3566, 0.2993, 0.4208]], "relaxed_in": "r²SCAN", "starting_structure": "a calculated one from the Open Quantum Materials Database"}, "values": {"net_doping_per_cm3": [1e+18, 1e+19, 1e+20, 1e+21], "seebeck_coefficient_microvolt_per_K": {"300 K": [-42, -42, -39, 51], "600 K": [-61, -61, -55, 69], "900 K": [-60, -59, -52, 55]}, "seebeck_coefficient_with_scattering_by_density_of_states_microvolt_per_K": {"300 K": [-34, -35, -36, -14], "600 K": [-60, -60, -61, -36], "900 K": [-69, -69, -71, -61]}, "seebeck_coefficient_by_axis_microvolt_per_K": {"best conducting": {"300 K": [-58, -58, -60, 58], "600 K": [-84, -84, -83, 73], "900 K": [-82, -82, -77, 45]}, "second": {"300 K": [-36, -36, -34, 32], "600 K": [-56, -56, -50, 68], "900 K": [-59, -58, -51, 55]}, "third": {"300 K": [57, 57, 53, 61], "600 K": [96, 96, 92, 61], "900 K": [122, 122, 118, 82]}}, "conductivity_over_relaxation_time_1e18_per_ohm_m_s": {"300 K": [32, 32, 28, 32], "600 K": [37, 36, 33, 34], "900 K": [44, 44, 42, 40]}, "conductivity_over_relaxation_time_by_axis_1e18_per_ohm_m_s": {"best conducting": {"300 K": [63, 62, 51, 48], "600 K": [72, 71, 62, 51], "900 K": [87, 86, 80, 64]}, "second": {"300 K": [26, 26, 23, 28], "600 K": [29, 29, 27, 27], "900 K": [35, 35, 33, 32]}, "third": {"300 K": [8.3, 8.5, 10, 20], "600 K": [9.4, 9.6, 11, 23], "900 K": [10, 11, 12, 23]}}, "undoped_seebeck_coefficient_microvolt_per_K": {"300 K": -42, "600 K": -61, "900 K": -60}, "undoped_seebeck_coefficient_with_scattering_by_density_of_states_microvolt_per_K": {"300 K": -34, "600 K": -60, "900 K": -69}, "undoped_seebeck_coefficient_by_axis_microvolt_per_K": {"best conducting": {"300 K": -58, "600 K": -84, "900 K": -82}, "second": {"300 K": -36, "600 K": -56, "900 K": -59}, "third": {"300 K": 57, "600 K": 96, "900 K": 122}}, "undoped_conductivity_over_relaxation_time_1e18_per_ohm_m_s": {"300 K": 33, "600 K": 37, "900 K": 44}, "undoped_conductivity_over_relaxation_time_by_axis_1e18_per_ohm_m_s": {"best conducting": {"300 K": 63, "600 K": 72, "900 K": 87}, "second": {"300 K": 26, "600 K": 29, "900 K": 35}, "third": {"300 K": 8.3, "600 K": 9.4, "900 K": 10}}, "undoped_carriers_of_each_sign_per_cm3": {"300 K": 1.6e+20, "600 K": 2.1e+20, "900 K": 3e+20}, "fermi_level_below_the_valence_band_top_eV": {"300 K": [0.11, 0.11, 0.13, 0.31], "600 K": [0.11, 0.11, 0.13, 0.29], "900 K": [0.1, 0.1, 0.12, 0.26]}, "conductivity_mass_in_electron_masses": {"300 K": [0.84, 0.84, 0.85, 0.9], "600 K": [0.87, 0.87, 0.88, 0.94], "900 K": [0.93, 0.93, 0.93, 1.0]}, "seebeck_mass_in_electron_masses": {"300 K": [0.93, 0.93, 0.96, 1.9], "600 K": [1.2, 1.2, 1.2, 2.0], "900 K": [1.5, 1.6, 1.6, 2.1]}, "highest_power_factor_over_relaxation_time_1e10_W_per_m_K2_s": {"300 K": 8.3, "600 K": 16, "900 K": 12}, "doping_at_that_power_factor_per_cm3": {"300 K": 1e+21, "600 K": 1e+21, "900 K": 1e+21}, "seebeck_coefficient_at_that_power_factor_microvolt_per_K": {"300 K": 51, "600 K": 69, "900 K": 55}, "overlap_of_these_bands_eV": 0.29}, "ground_state": {"method": "r²SCAN", "program": "dft", "energy_above_hull_meV_per_atom": 176, "magnetic_order": "none"}, "notes_on_the_results": {"notes": ["The bands are r²SCAN's, corrected by a fit to HSE06's own levels at 65 k-points. Near the edges the fit misses a point that is left out of it by about 30 meV, on average.", "The bands have an overlap of 0.29 eV, against an overlap of 0.42 eV in r²SCAN with spin–orbit coupling. A narrow gap or an overlap can change much with the method, and these results with it. HSE06 was made self-consistent on a thin k-mesh, which can widen a narrow gap by about 0.05 eV.", "Within 0.3 eV of their top, the valence bands have maxima at the zone-boundary point k = (0, 0.5, 0.5) (one valley), at a point near k = (−0.3, 0.4, 0.13) (2 valleys, 0.20 eV lower) and at the zone-boundary point k = (0.5, 0.5, 0.5) (one valley, 0.29 eV lower). Here k is in the reciprocal axes of the conventional cell. Near the valence band's top the fit misses one of HSE06's own levels by 49 meV, so a valley there may be only the fit's, and the holes' masses and coefficients may be well off. Near the conduction band's bottom the fit misses one of HSE06's own levels by 43 meV. Valleys with a barrier of under 15 meV between them count as one.", "If the real crystal has a gap, even HSE06 may leave it too narrow or closed, since the structure was relaxed without one, which can move the bonds that set it.", "The undoped crystal's own electrons and holes change the coefficient by 10 μV/K or more up to 10²⁰ per cm³ at 300 K, up to 10²¹ at 600 K and up to 10²¹ at 900 K, and the second set's often at heavier doping and lower temperature too. Those values, of which some even have their sign reversed, hang on the overlap, and on giving electrons and holes the same relaxation time.", "The undoped values hang on the overlap, and the coefficient above all on the assumption that electrons and holes have the same relaxation time.", "The highest power factor is sought among the dopings of 10¹⁷ to 10²¹ per cm³ that give the coefficient the carriers' own sign, and leave the Fermi level within 0.5 eV of the overlap. At 300, 600 and 900 K it is still rising at one of those limits. At 300, 600 and 900 K its coefficient is under 100 μV/K in size, so the carriers' own conduction of heat would leave a poor thermoelectric."]}, "run_times": {"this_property": ["r²SCAN+SOC single point with band energies, 10 runs (16 atoms, 240 k-points): from 4.2 min (bands at 11 k-points) to 7.5 min (bands at 103 k-points) on 16 vCPUs, summing to 57 min.", "Gaussian-process model of a hybrid's correction to the bands, 5 runs: 2 to 3 s each on 4 vCPUs (Intel Xeon), summing to 12 s.", "HSE06+SOC single point with band energies, 4 runs (16 atoms, 20 k-points, light settings): from 16 min (bands at 12 k-points) to 20 min (bands at 18 k-points) on 16 vCPUs, summing to 73 min.", "BoltzTraP2, band interpolation and Boltzmann transport (16 atoms, 6 bands, 633 irreducible k-points): 9 s on 4 vCPUs (Intel Xeon).", "BoltzTraP2, band interpolation and search for valleys (16 atoms, 6 bands, 633 irreducible k-points): 9 s on 4 vCPUs (Intel Xeon).", "Together these used 35 vCPU-hours."]}}